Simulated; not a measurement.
{"formula": "Bi7Cu4S12", "space_group": "C2/m", "property": "electric field gradients and quadrupole couplings", "method": {"name": "r²SCAN", "program": "dft", "known_error": "In our tests on 74 crystals, 83 quadrupole couplings of various elements lay typically 10% from the measured ones, and within 25% four times in five, though small ones can be far off."}, "notes": ["The gradients are for atoms at rest. Vzz is the tensor's principal value of largest size. A coupling is the size of eQVzz/h, for the isotope's tabulated quadrupole moment Q (Stone, IAEA, INDC(NDS)-0833, 2021, and for Bi arXiv:2503.19488). A site's number counts its element's sites in the structure's order. The gradients are calculated with harder PAW data than usual, which can change the gradients at elements other than Bi by about a tenth.", "Spin–orbit coupling is left out, which can move the gradients at and beside Bi. In our tests it moved some heavy elements' by next to nothing, and Bi's in Bi₂Se₃ by over half."], "caution": "Some of these results are doubtful; see the notes after them.", "structure": {"cell": {"a": 18.515, "b": 3.923, "c": 15.116, "beta": 102.56}, "sites": [["Bi", "2a", 0, 0, 0], ["Bi", "4i", 0.0096, 0, 0.7202], ["Bi", "4i", 0.2358, 0, 0.3706], ["Bi", "4i", 0.3281, 0, 0.0886], ["Cu", "4i", 0.3343, 0, 0.8587], ["Cu", "4i", 0.4087, 0, 0.5082], ["S", "4i", 0.1577, 0, 0.7828], ["S", "4i", 0.1609, 0, 0.0618], ["S", "4i", 0.1603, 0, 0.4972], ["S", "4i", 0.3501, 0, 0.7171], ["S", "4i", 0.4749, 0, 0.3921], ["S", "4i", 0.4794, 0, 0.1228]], "relaxed_in": "r²SCAN", "starting_structure": "a calculated one from the Materials Project"}, "values": {"sites": {"Bi1": {"Vzz_1e21_V_per_m2": -48.2, "asymmetry": 0.03, "Vzz_axis": "towards a neighbouring S", "isotope": "209Bi", "quadrupole_coupling_size_MHz": 492, "highest_NQR_line_MHz": 82.0}, "Bi2": {"Vzz_1e21_V_per_m2": -19.5, "asymmetry": 0.96, "Vzz_axis": "at 59° to its shortest bond (to S)", "isotope": "209Bi", "quadrupole_coupling_size_MHz": 199, "highest_NQR_line_MHz": 30.6}, "Bi3": {"Vzz_1e21_V_per_m2": -31.0, "asymmetry": 0.21, "Vzz_axis": "at 24° to its shortest bond (to S)", "isotope": "209Bi", "quadrupole_coupling_size_MHz": 316, "highest_NQR_line_MHz": 52.5}, "Bi4": {"Vzz_1e21_V_per_m2": -34.0, "asymmetry": 0.13, "Vzz_axis": "at 15° to its shortest bond (to S)", "isotope": "209Bi", "quadrupole_coupling_size_MHz": 347, "highest_NQR_line_MHz": 57.8}, "Cu1": {"Vzz_1e21_V_per_m2": 8.68, "asymmetry": 0.3, "isotope": "63Cu", "quadrupole_coupling_size_MHz": 46.2, "highest_NQR_line_MHz": 23.4}, "Cu2": {"Vzz_1e21_V_per_m2": 2.7, "asymmetry": 0.48, "isotope": "63Cu", "quadrupole_coupling_size_MHz": 14.4, "highest_NQR_line_MHz": 7.46}, "S1": {"Vzz_1e21_V_per_m2": 4.48, "asymmetry": 0.81, "isotope": "33S", "quadrupole_coupling_size_MHz": 7.53, "highest_NQR_line_MHz": 4.15}, "S2": {"Vzz_1e21_V_per_m2": -2.52, "asymmetry": 0.92, "isotope": "33S", "quadrupole_coupling_size_MHz": 4.22, "highest_NQR_line_MHz": 2.39}, "S3": {"Vzz_1e21_V_per_m2": 8.35, "asymmetry": 0.31, "isotope": "33S", "quadrupole_coupling_size_MHz": 14.0, "highest_NQR_line_MHz": 7.12}, "S4": {"Vzz_1e21_V_per_m2": -7.12, "asymmetry": 0.28, "isotope": "33S", "quadrupole_coupling_size_MHz": 11.9, "highest_NQR_line_MHz": 6.05}, "S5": {"Vzz_1e21_V_per_m2": -7.82, "asymmetry": 0.17, "isotope": "33S", "quadrupole_coupling_size_MHz": 13.1, "highest_NQR_line_MHz": 6.6}, "S6": {"Vzz_1e21_V_per_m2": 2.22, "asymmetry": 0.03, "isotope": "33S", "quadrupole_coupling_size_MHz": 3.73, "highest_NQR_line_MHz": 1.87}}}, "ground_state": {"method": "r²SCAN", "program": "dft", "energy_above_hull_meV_per_atom": 40, "magnetic_order": "none"}, "notes_on_the_results": {"notes": ["By Löwdin's projections, Bi1's p orbital along the axis of Vzz holds 0.91 electrons, and the two across it 0.70 each on average; Bi3's p orbital along the axis of Vzz holds 0.82 electrons, and the two across it 0.72 each on average; Bi4's p orbital along the axis of Vzz holds 0.85 electrons, and the two across it 0.73 each on average. These counts move charge from anions to cations, so they compare only between sites with like neighbours, and to about 0.03 electron. In our tests such counts followed large changes of a gradient, but not always those of about 10%.", "At Cu1, Cu2, S1, S2, S3, S4, S5 and S6, a coarser mesh of k-points may change the gradient by up to a quarter, or by 0.04 × 10²¹ V/m² where it is small.", "Where the asymmetry is near 1, Vzz's sign and axis say little.", "The remaining notes are on the crystal's structure and ground state.", "Spin–orbit coupling takes the ground state's density of states at the Fermi level from 0.13 to 0.16 per eV per atom."]}, "run_times": {"this_property": ["r²SCAN single point with electric field gradients, 2 runs (23 atoms, 800 eV cutoff): 76 s (225 k-points) and 2.4 min (400 k-points) on 16 vCPUs (AMD EPYC).", "r²SCAN single point (23 atoms, 225 k-points): 86 s on 16 vCPUs (Intel Xeon).", "Together these used 81 vCPU-minutes."]}}